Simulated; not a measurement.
{"formula": "La6MnSb2", "space_group": "P-62m", "property": "relaxed structure and formation energy", "method": {"name": "r²SCAN+rVV10", "program": "our DFT code"}, "notes": ["A learned potential took the relaxation's first steps, and DFT finished it. No distortion of lower symmetry was looked for, except any that an order of spins or orbitals brings, so the crystal may be unstable against one.", "The values with spin–orbit coupling rest on a further run, with no atom moved and the spins started along c. All the others leave it out.", "The hull is built from a list of measured and predicted phases of these elements, in the same method. Most of those were relaxed by a learned potential and then loosely by DFT, which in a few left the potential's cell as it was.", "In our tests the cohesive energies of 22 transition metals missed by 0.4 eV per atom on average, and a compound carries its elements' errors in proportion.", "The states at the Fermi level are averaged over about 0.1 eV.", "A label such as La1 counts that element's sites, in the structure's order.", "Our list of phases has no other structure of this formula, so none was compared.", "r²SCAN+rVV10 can give a metal moments that are too large, or that the real one lacks, and can choose the wrong order."], "caution": "Some of these results are doubtful; see the notes after them.", "values": {"formation_energy_eV_per_atom": -0.696, "energy_above_hull_meV_per_atom": 33, "cohesive_energy_eV_per_atom": 4.52, "band_gap_eV": 0.0, "states_at_fermi_level_per_eV_per_atom": 0.64, "unenhanced_sommerfeld_coefficient_mJ_per_K2_per_mol_of_atoms": 1.5, "density_g_per_cm3": 6.39, "volume_Å3_per_atom": 32.71, "magnetic_order": "ferrimagnetic", "kind_of_order_is_decided_in_this_method": false, "net_moment_μB_per_formula_unit": 1.25, "formation_energy_with_spin_orbit_eV_per_atom": -0.698, "band_gap_with_spin_orbit_eV": 0.0, "states_at_fermi_level_with_spin_orbit_per_eV_per_atom": 0.62, "dimensions_of_bonding": 3, "is_polar": false, "nearest_neighbours_Å": {"La–Mn": 3.1, "La–Sb": 3.34}, "neighbours": {"La1": "4 Sb at 3.46 Å, 1 Mn at 3.58 Å and 6 La (2 at 3.74 and 4 at 3.86 Å)", "La2": "2 Mn at 3.10 Å, 2 Sb at 3.34 Å and 8 La (2 at 3.62, 2 at 3.74 and 4 at 3.86 Å)", "Mn": "9 La (6 at 3.10 and 3 at 3.58 Å)", "Sb": "9 La (3 at 3.34 and 6 at 3.46 Å)"}, "lowest_mixture_of_other_formulas": [{"formula": "La2Sb", "space_group": "I4/mmm", "share_of_atoms": 0.667, "formation_energy_eV_per_atom": -1.091, "structure_is_from": "the Materials Project"}, {"formula": "La", "share_of_atoms": 0.2}, {"formula": "LaMn5", "space_group": "Amm2", "share_of_atoms": 0.133, "formation_energy_eV_per_atom": -0.013, "structure_is_by_analogy": true}], "energy_above_that_mixture_meV_per_atom": 33}, "structure": {"cell": {"a": 8.626, "c": 4.568}, "sites": [["La", "3f", 0.4146, 0, 0], ["La", "3g", 0.7576, 0, 0.5], ["Mn", "1a", 0, 0, 0], ["Sb", "2d", "1/3", "2/3", 0.5]], "relaxed_in": "r²SCAN+rVV10", "before_relaxation": {"source": "a calculated one from the Alexandria database", "space_group": "P-62m", "cell": {"a": 8.61, "c": 4.456}, "sites": [["La", "3f", 0.4166, 0, 0], ["La", "3g", 0.7624, 0, 0.5], ["Mn", "1a", 0, 0, 0], ["Sb", "2d", "1/3", "2/3", 0.5]]}}, "repeats": [{"of": "relaxation and ground state", "report": ["VASP relaxed La₆MnSb₂ again in r²SCAN+rVV10, from our DFT code's structure but with its own starting spins, with VASP's own PAW files and energies of the elements. Our DFT code's values are in brackets.", "It has space group P-62m, with a = 8.642 Å (8.626 Å), c = 4.570 Å (4.568 Å), and no atom shifted by more than 0.005 Å within the cell.", "Formation energy: −0.696 eV per atom (−0.696).", "Volume: 32.84 Å³ per atom (32.71).", "Gap: 0.00 eV (0.00).", "Net moment: 1.27 μB per formula unit (1.25).", "Largest site moment: 4.07 μB (4.05).", "Magnetism: ferrimagnetic, with a net moment of 1.27 μB per formula unit (μ₀M = 0.050 T). The moments within atomic spheres, whose radii are about 0.4 of each atom's shortest bond and so grow with it, are La1 0.41, La2 0.33, Mn −4.07 μB. The largest, on Mn, are outweighed by an opposed spin that is spread over the other atoms and between them.", "This is the lowest state found from five collinear starts (one more did not converge). On the structure relaxed from parallel spins, rougher runs with fewer k-points give the states these energies in meV per Mn, by the share of Mn–Mn pairs that are opposed: parallel on Mn, 0; none at 4.57 Å and 2/3 at 8.64 Å, +14.0; half at 4.57 Å and none at 8.64 Å, +115; all at 4.57 Å and none at 8.64 Å, +124."], "run_times": {"this_calculation": ["The learned potential PET-OMat, finite-difference Hessian to precondition DFT's relaxation, 2 runs: 7 s (9 atoms) and 9 s (18 atoms) on 4 vCPUs (AMD EPYC)."]}}], "notes_on_the_results": {"notes": ["The formation energy is relative to double hcp La, antiferromagnetic δ-Mn (lower in r²SCAN+rVV10 than its usual form) and rhombohedral Sb.", "The relaxed crystal is itself among the listed phases, one built by analogy with a form of Er₆MnSb₂.", "The magnetic order is undecided, since the lowest states are too close to rank with confidence."], "on_the_method": {"known_error": "On compounds with a large volume per atom in our tests, it missed measured formation enthalpies by 0.06 eV per atom and volumes by 1.7% on average. Its competing phases and elements may have used any of our builds. Put on one zero, their energies agreed within 0.13 meV per atom in nine of ten, but about one magnetic run in fifty ended in another state."}}, "run_times": {"relaxation_and_ground_state": ["The learned potential PET-OMat, first guess at the structure, which DFT may not use (9 atoms): 8 s on 4 vCPUs (AMD EPYC).", "Our DFT code, r²SCAN+rVV10 single point, 2 runs (9 atoms, spin-polarised): 2.7 min (54 k-points) and 3.5 min (225 k-points, light settings) on 4 vCPUs (Intel Xeon).", "Our DFT code, r²SCAN+rVV10 relaxation, 2 runs (spin-polarised): 22 s (9 atoms, 225 k-points, 6 steps) and 4.4 min (18 atoms, 72 k-points, 5 steps) on 16 vCPUs.", "Our DFT code, r²SCAN+rVV10 single point (9 atoms, 225 k-points, spin-polarised, light settings): 65 s on 4 vCPUs (Intel Xeon).", "Our DFT code, r²SCAN+rVV10 single point, 10 runs (spin-polarised): from 9 s (9 atoms, 324 k-points, light settings) to 3.1 min (18 atoms, 198 k-points) on 16 vCPUs, summing to 8.3 min.", "Our DFT code, r²SCAN+rVV10 single point with band energies (9 atoms, 396 k-points, bands at 98 k-points, spin-polarised): 39 s on 16 vCPUs (AMD EPYC).", "Our DFT code, r²SCAN+rVV10 single point with density of states (9 atoms, 112 k-points, 896-point k-mesh for the density of states, spin-polarised): 20 s on 16 vCPUs (AMD EPYC).", "Our DFT code, r²SCAN+rVV10+SOC single point with density of states (9 atoms, 112 k-points, 896-point k-mesh for the density of states): 94 s on 16 vCPUs (Intel Xeon).", "Together these used 4.6 vCPU-hours."]}}